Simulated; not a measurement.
{"material": "amorphous SiO₂/largely crystalline HfO₂ with an oxide layer of 75% Th and 25% Mg", "family": "dipole layers between amorphous silica and largely crystalline hafnia", "design": {"dopant": "Th", "codopant": "Mg", "share": 25}, "added_cations_1e14_per_cm2": {"Mg": 1.81, "Th": 5.44}, "method": "Learned potentials made this structure. NEP89 quenched the two films, and PET-MAD relaxed them, and then, with every mass set to 25 u, melted the middle of the stack at 5000 K, held it at 3200 K for 4.5 ps, cooled it to 1400 K in 9 ps and then to 100 K, and relaxed it. r²SCAN at 500 eV (PAW, Γ point, dipole correction) then relaxed it for up to 12 steps, towards 0.12 eV/Å. Atoms tagged 0 stayed where the potentials put them, and those tagged 2 moved as one body. The undoped stacks' and crystalline oxides' values were calculated beforehand in the DFT code, with the same PAW files. A threshold shift is the vacuum step of a blank, which is the same stack with a layer of HfO₂, less this stack's.", "check_against_measurements": "This method missed its check: for six elements, differences between mean shifts were 0.32 V off, where 0.25 was allowed and predicting no change gives 0.44. That supports a large change's direction, and not its size. The other quantities are unchecked. No measured shift was compared for Th.", "limits": "There is no silicon channel, gate metal or fixed charge, and the layer was put at the interface by hand. The potentials have no explicit long-range electrostatics. PET-MAD's energies favour large dipoles more than r²SCAN's do, so it probably exaggerates differences between layers. The slab's free faces can set its gap. The melt's height is fixed by an assumed volume for each oxide, which the added thickness mostly repeats.", "note": "This is one small glass. Its step scatters from glass to glass by 0.6 to 1.2 V, depending on the layer, so only the mean of many is a prediction. A state's shares are as the DFT code divides it among the atoms, and another division would give other shares.", "zero_of_the_shifts": "The blank only adds HfO₂ to HfO₂, which should shift nothing, yet its vacuum step lies 0.26 ± 0.05 V from that of the stack with no layer, for an unknown cause. So the zero of these shifts is unsure by about that much, and those from the blank were mostly more negative than the measured ones.", "threshold_shift_of_all_cells_V": {"mean": -0.426, "standard_error": 0.066, "cells": 126, "mean_from_the_stack_with_no_layer": -0.151}, "r2SCAN": {"vacuum_step_hafnia_less_silica_eV": -1.452, "slab_gap_eV": 3.995, "highest_filled_state_shares": {"Si": 0.02, "O": 0.95, "Hf": 0.01, "Th": 0.02, "Mg": 0.01}, "lowest_empty_state_shares": {"Si": 0.0, "O": 0.37, "Hf": 0.47, "Th": 0.16, "Mg": 0.0}, "threshold_shift_V": -0.465, "largest_force_left_eV_per_angstrom": 0.876, "dopants": {"Mg": {"effective_coordination_number": 4.35, "oxygen_bond_angstrom": 2.02, "share_of_its_oxygens_on_Si": 0.78, "share_of_its_oxygens_on_Hf": 0.33}, "Th": {"effective_coordination_number": 5.24, "oxygen_bond_angstrom": 2.325, "share_of_its_oxygens_on_Si": 0.4, "share_of_its_oxygens_on_Hf": 0.66}}, "Si_O_Si_bridges": 41, "oxygens_on_one_Si": 14, "O_O_bonds": 0}, "structure_from_the_learned_potentials": {"cell_angstrom": [10.5, 10.5, 29.0], "elements": "Si Si O O Si O Si O O O O O Si O O O Si O O O O Si O O Si O O O O O Si O O O O O O Si O O Si O O O Si O O O O O O Si O Si O O O Si O Si Si O Si Si Si Si Si O Si O Si O O O O Hf O Hf O O Hf O O Hf Hf Hf O Hf Hf O Hf O O O O O O O O Hf Hf O O O Hf Hf O Hf O O O O O Hf O O Hf Hf O O O Hf O O O O O Hf O O O Hf Hf O O O O Hf Hf Hf O O O O O Th Th O Th O O O O O O O Th O O Mg Mg Th O O O Th", "tags": "1110110010101001010011110011100110001110111001110010000001111010000001102221222211111211211112222121222122122211211222111121112111222122112121211111111111111111111111", "positions_angstrom": [[0.803, 8.025, 10.278], [1.81, 5.187, 9.88], [9.748, 7.793, 9.758], [8.092, 8.083, 7.603], [0.277, 3.072, 8.843], [1.759, 6.777, 9.991], [3.524, 4.917, 7.629], [3.116, 3.634, 6.684], [2.715, 6.672, 13.096], [4.098, 6.416, 5.137], [4.501, 2.854, 11.569], [0.769, 2.7, 5.708], [1.334, 7.476, 13.306], [2.774, 8.664, 6.107], [2.64, 6.227, 7.27], [7.648, 1.259, 9.535], [5.498, 5.743, 5.769], [0.621, 4.659, 8.938], [1.29, 6.825, 5.181], [4.812, 10.078, 5.701], [5.932, 7.974, 12.088], [5.801, 3.878, 11.973], [1.585, 9.326, 9.722], [3.404, 0.603, 10.539], [6.309, 0.128, 5.895], [5.06, 5.32, 7.276], [8.826, 5.727, 18.424], [0.026, 6.625, 13.805], [3.227, 4.7, 9.224], [6.863, 2.955, 7.338], [2.055, 2.389, 6.664], [5.184, 1.988, 9.154], [8.031, 5.546, 15.021], [10.346, 6.828, 7.522], [1.585, 2.335, 8.222], [8.13, 5.674, 8.616], [1.461, 2.459, 12.66], [7.248, 0.093, 10.626], [5.925, 0.724, 11.403], [6.619, 6.899, 5.713], [0.346, 3.222, 11.782], [10.461, 2.545, 10.328], [5.93, 6.709, 9.74], [3.594, 10.123, 8.136], [2.75, 7.057, 5.876], [8.049, 6.225, 11.225], [6.553, 4.237, 10.548], [4.085, 8.563, 10.219], [6.418, 1.572, 5.136], [9.166, 7.465, 5.281], [8.368, 10.071, 11.633], [3.431, 10.082, 6.53], [10.021, 4.987, 5.771], [7.791, 7.989, 5.996], [2.642, 0.963, 6.166], [6.151, 4.342, 5.162], [6.517, 0.387, 7.48], [6.629, 5.908, 15.827], [0.618, 8.134, 11.906], [3.156, 9.765, 9.643], [4.723, 1.528, 10.643], [9.66, 3.036, 7.691], [7.158, 5.659, 10.011], [9.029, 7.041, 8.442], [10.364, 6.546, 5.911], [6.956, 3.012, 5.705], [6.589, 1.735, 8.366], [8.534, 3.008, 5.309], [9.867, 3.431, 6.116], [1.462, 4.528, 11.333], [5.631, 8.125, 10.496], [7.341, 9.453, 5.443], [6.0, 7.456, 23.858], [8.393, 9.205, 21.851], [3.193, 0.455, 23.806], [3.224, 8.87, 19.25], [5.671, 2.206, 22.047], [9.81, 0.452, 22.336], [6.0, 0.456, 23.858], [3.143, 9.207, 21.849], [0.205, 5.63, 19.284], [4.397, 7.448, 20.255], [1.952, 6.984, 19.338], [1.599, 3.367, 16.579], [5.264, 3.612, 18.134], [7.144, 9.205, 23.436], [7.97, 1.843, 15.104], [3.396, 5.666, 19.789], [4.558, 7.456, 22.331], [8.29, 9.215, 18.422], [9.566, 1.697, 16.35], [9.618, 3.739, 12.603], [0.75, 5.122, 17.402], [5.671, 5.705, 22.046], [3.142, 2.207, 21.849], [0.751, 0.452, 23.862], [3.142, 5.709, 21.849], [3.218, 3.191, 17.751], [8.441, 3.956, 23.81], [5.084, 8.564, 16.399], [1.896, 5.703, 23.436], [6.0, 3.957, 23.86], [0.421, 9.204, 22.048], [1.635, 4.736, 15.045], [7.145, 5.705, 23.437], [1.896, 2.203, 23.436], [8.068, 8.451, 14.428], [7.145, 2.204, 23.437], [0.75, 3.954, 23.864], [3.191, 3.955, 23.804], [6.948, 7.117, 16.974], [4.227, 10.012, 15.343], [8.392, 2.207, 21.852], [8.524, 8.652, 16.326], [6.977, 3.853, 19.276], [3.192, 7.456, 23.807], [9.808, 7.453, 22.337], [4.559, 3.956, 22.332], [5.656, 1.728, 17.321], [8.358, 1.502, 17.92], [1.221, 1.526, 15.736], [9.973, 9.308, 19.497], [0.42, 5.703, 22.05], [9.864, 3.606, 15.717], [6.703, 9.886, 16.285], [3.212, 8.4, 17.219], [0.42, 2.204, 22.051], [6.651, 0.165, 18.308], [4.284, 3.745, 20.124], [6.848, 1.066, 19.992], [0.752, 7.453, 23.861], [1.897, 9.202, 23.435], [9.808, 3.953, 22.337], [5.234, 9.207, 18.399], [8.441, 7.456, 23.811], [8.442, 0.454, 23.809], [3.39, 0.337, 19.715], [8.388, 2.368, 19.752], [4.56, 0.457, 22.333], [10.214, 5.64, 15.611], [5.67, 9.206, 22.046], [9.818, 0.649, 20.235], [8.392, 5.708, 21.851], [6.617, 3.153, 13.143], [5.427, 6.846, 15.078], [5.753, 1.447, 15.017], [2.896, 4.016, 13.333], [5.038, 5.644, 18.527], [1.726, 9.844, 16.107], [0.523, 2.348, 18.027], [1.202, 9.552, 18.57], [6.046, 4.499, 16.42], [4.92, 5.096, 12.57], [6.647, 9.246, 9.889], [1.744, 4.409, 19.872], [1.542, 8.736, 14.286], [8.54, 7.966, 12.447], [9.86, 10.172, 16.203], [9.842, 7.415, 20.192], [4.71, 6.916, 13.203], [8.355, 3.557, 14.033], [7.135, 6.194, 19.398], [9.695, 3.931, 20.231], [3.981, 2.696, 14.756], [10.046, 7.419, 16.512], [2.137, 2.196, 19.694]]}, "structure_after_r2SCAN": {"cell_angstrom": [10.5, 10.5, 29.0], "elements": "Si Si O O Si O Si O O O O O Si O O O Si O O O O Si O O Si O O O O O Si O O O O O O Si O O Si O O O Si O O O O O O Si O Si O O O Si O Si Si O Si Si Si Si Si O Si O Si O O O O Hf O Hf O O Hf O O Hf Hf Hf O Hf Hf O Hf O O O O O O O O Hf Hf O O O Hf Hf O Hf O O O O O Hf O O Hf Hf O O O Hf O O O O O Hf O O O Hf Hf O O O O Hf Hf Hf O O O O O Th Th O Th O O O O O O O Th O O Mg Mg Th O O O Th", "tags": "1110110010101001010011110011100110001110111001110010000001111010000001102221222211111211211112222121222122122211211222111121112111222122112121211111111111111111111111", "positions_angstrom": [[0.777, 8.133, 10.208], [1.772, 5.307, 9.777], [9.736, 7.848, 9.714], [8.092, 8.083, 7.603], [0.288, 3.105, 8.821], [1.734, 6.895, 9.852], [3.524, 4.917, 7.629], [3.116, 3.634, 6.684], [2.734, 6.851, 12.946], [4.098, 6.416, 5.137], [4.531, 2.949, 11.602], [0.769, 2.7, 5.708], [1.418, 7.75, 13.211], [2.774, 8.664, 6.107], [2.64, 6.227, 7.27], [7.676, 1.304, 9.518], [5.498, 5.743, 5.769], [0.641, 4.694, 8.825], [1.29, 6.825, 5.181], [4.812, 10.078, 5.701], [6.0, 8.09, 12.03], [5.77, 4.076, 11.919], [1.576, 9.447, 9.702], [3.466, 0.658, 10.569], [6.309, 0.128, 5.895], [5.06, 5.32, 7.276], [9.518, 6.392, 17.792], [0.15, 6.981, 13.892], [3.215, 4.752, 9.231], [6.863, 2.955, 7.338], [2.055, 2.389, 6.664], [5.201, 2.027, 9.173], [7.846, 6.248, 14.419], [10.346, 6.828, 7.522], [1.585, 2.335, 8.222], [8.13, 5.674, 8.616], [1.432, 2.692, 12.621], [7.274, 0.134, 10.613], [6.016, 0.859, 11.452], [6.619, 6.899, 5.713], [0.287, 3.402, 11.738], [10.455, 2.648, 10.318], [5.951, 6.824, 9.685], [3.594, 10.123, 8.136], [2.75, 7.057, 5.876], [8.036, 6.276, 11.192], [6.495, 4.329, 10.483], [4.048, 8.6, 10.259], [6.418, 1.572, 5.136], [9.166, 7.465, 5.281], [8.385, 9.983, 11.536], [3.431, 10.082, 6.53], [10.021, 4.987, 5.771], [7.791, 7.989, 5.996], [2.642, 0.963, 6.166], [6.151, 4.342, 5.162], [6.517, 0.387, 7.48], [6.709, 6.545, 15.568], [0.608, 8.228, 11.827], [3.166, 9.831, 9.662], [4.78, 1.597, 10.683], [9.66, 3.036, 7.691], [7.144, 5.739, 9.977], [9.029, 7.041, 8.442], [10.364, 6.546, 5.911], [6.956, 3.012, 5.705], [6.589, 1.735, 8.366], [8.534, 3.008, 5.309], [9.867, 3.431, 6.116], [1.361, 4.724, 11.246], [5.632, 8.229, 10.454], [7.341, 9.453, 5.443], [6.357, 8.211, 23.684], [8.75, 9.96, 21.677], [3.55, 1.21, 23.632], [3.503, 9.599, 19.082], [6.028, 2.961, 21.874], [10.167, 1.207, 22.163], [6.357, 1.211, 23.685], [3.5, 9.962, 21.675], [0.752, 6.284, 19.091], [4.695, 8.223, 20.088], [2.3, 7.666, 19.206], [2.298, 3.762, 16.335], [5.62, 4.279, 18.062], [7.501, 9.96, 23.262], [8.102, 2.462, 15.092], [3.853, 6.402, 19.632], [4.915, 8.211, 22.158], [8.514, 9.761, 18.301], [9.863, 2.434, 16.19], [9.563, 3.969, 12.513], [1.478, 5.736, 17.273], [6.028, 6.46, 21.872], [3.499, 2.962, 21.676], [1.108, 1.207, 23.688], [3.499, 6.464, 21.676], [3.628, 3.762, 17.832], [8.798, 4.711, 23.637], [5.255, 9.268, 16.222], [2.253, 6.458, 23.263], [6.357, 4.712, 23.686], [0.778, 9.959, 21.875], [1.757, 5.108, 14.914], [7.502, 6.46, 23.263], [2.253, 2.958, 23.263], [8.198, 9.04, 14.334], [7.502, 2.959, 23.263], [1.107, 4.708, 23.691], [3.548, 4.71, 23.631], [7.292, 7.666, 16.718], [4.489, 10.675, 15.149], [8.749, 2.962, 21.678], [8.761, 9.276, 16.14], [7.488, 4.558, 18.966], [3.549, 8.211, 23.634], [10.165, 8.208, 22.163], [4.916, 4.711, 22.159], [6.002, 2.399, 17.242], [8.753, 2.063, 17.814], [1.404, 2.04, 15.62], [10.179, 9.988, 19.376], [0.777, 6.458, 21.876], [9.742, 4.405, 15.629], [6.944, 10.532, 16.181], [3.404, 9.089, 17.06], [0.777, 2.959, 21.878], [6.945, 0.819, 18.17], [4.823, 4.585, 20.04], [7.194, 1.78, 19.838], [1.109, 8.208, 23.688], [2.254, 9.957, 23.262], [10.165, 4.708, 22.164], [5.435, 9.955, 18.225], [8.798, 8.211, 23.637], [8.799, 1.209, 23.635], [3.573, 1.05, 19.545], [8.757, 3.025, 19.571], [4.917, 1.212, 22.16], [10.635, 6.168, 15.843], [6.028, 9.961, 21.872], [10.23, 1.402, 20.071], [8.749, 6.462, 21.678], [6.598, 3.495, 13.162], [5.416, 7.47, 15.015], [5.952, 2.031, 14.959], [2.844, 4.318, 13.162], [5.537, 6.369, 18.411], [1.645, 10.167, 15.916], [0.885, 3.07, 17.804], [1.367, 10.183, 18.423], [6.255, 5.126, 16.256], [4.894, 5.324, 12.46], [6.514, 9.419, 9.802], [2.193, 5.092, 19.804], [1.835, 9.063, 14.038], [8.538, 7.925, 12.559], [9.941, 10.888, 15.95], [10.097, 8.039, 19.963], [4.693, 7.18, 13.136], [8.385, 4.224, 14.005], [7.778, 6.793, 18.98], [10.036, 4.703, 20.015], [3.809, 3.336, 15.024], [10.575, 8.352, 16.24], [2.234, 2.833, 19.596]]}, "run_times": ["melt and quench of 2 cells with the learned potential PET-MAD, 64 runs (166 atoms): 3,061 to 6,061 s each on 4 vCPUs (AMD EPYC, Intel Xeon).", "r²SCAN relaxation, 127 runs (166 atoms): 162 to 914 s each on 16 vCPUs (AMD EPYC, Intel Xeon).", "HSE06 single point, 4 runs (166 atoms): 492 to 948 s each on 16 vCPUs (AMD EPYC, Intel Xeon)."]}